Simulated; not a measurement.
{"formula": "BaNbO3", "space_group": "P6_3/mmc", "property": "Seebeck coefficient against doping and temperature", "of": {"carriers": "electrons"}, "method": {"name": "Boltzmann equation at a constant relaxation time, on r²SCAN's bands with spin–orbit coupling", "program": "The DFT code and BoltzTraP2 26.3.1", "known_error": "In our tests on six undoped semimetals at 300 K, it had the wrong sign in four, and missed the measured coefficients by 9 to 177 μV/K. In later tests with the DFT code on ScAs and WSi₂, whose bands overlap by over 1 eV, it had the right signs, and missed their small coefficients by up to 7 μV/K. In our tests on 18 doped crystals with gaps under 1 eV in r²SCAN, it missed 76 measured coefficients by 24 μV/K in the median, and nine in ten by under 100. Our checks add no k-points between the lines that a note describes, so a value can occasionally be off by several times what they show, above all where many bands cross near an edge, as in a supercell."}, "notes": ["The undoped values hang on the gap, and the coefficient above all on the assumption that electrons and holes have the same relaxation time.", "Each mass is that of one parabolic band with as many electrons and the same conductivity or Seebeck coefficient. Those are of the electrons alone, and count the undoped crystal's own among them.", "The values without an axis are for grains of all orientations side by side.", "While one sign of carrier conducts, the coefficient depends on how the relaxation time changes with energy, and not on its length. The second set of values has scattering in proportion to the density of states, which in doped crystals missed measurements by more, nearly always falling short, and sometimes had the wrong sign.", "Doping only moves the Fermi level in the static crystal's bands, which is crude at 10²¹ per cm³. Phonon drag and polarons are left out, and whether the crystal can be so doped or so heated isn't calculated."], "caution": "Some of these results are doubtful; see the notes after them.", "values": {"net_doping_per_cm3": [1e+18, 1e+19, 1e+20, 1e+21], "seebeck_coefficient_microvolt_per_K": {"300 K": [66, -69, -165, -60], "600 K": [50, 34, -110, -111], "900 K": [32, 27, -30, -139]}, "seebeck_coefficient_with_scattering_by_density_of_states_microvolt_per_K": {"300 K": [32, -55, -88, -29], "600 K": [49, 39, -46, -56], "900 K": [48, 45, 14, -67]}, "seebeck_coefficient_by_axis_microvolt_per_K": {"a": {"300 K": [-218, -251, -169, -62], "600 K": [-204, -211, -228, -117], "900 K": [-209, -211, -222, -156]}, "c": {"300 K": [280, 211, -148, -48], "600 K": [230, 227, 135, -79], "900 K": [209, 208, 196, -42]}}, "conductivity_over_relaxation_time_1e18_per_ohm_m_s": {"300 K": [0.51, 0.53, 2.3, 21], "600 K": [3.1, 3.0, 3.5, 20], "900 K": [7.2, 7.2, 7.2, 19]}, "conductivity_over_relaxation_time_by_axis_1e18_per_ohm_m_s": {"a": {"300 K": [0.33, 0.48, 2.9, 26], "600 K": [1.9, 2.0, 3.5, 25], "900 K": [4.6, 4.7, 5.8, 24]}, "c": {"300 K": [0.88, 0.63, 1.2, 9.8], "600 K": [5.4, 5.1, 3.4, 8.7], "900 K": [13, 12, 9.9, 8.3]}}, "undoped_seebeck_coefficient_microvolt_per_K": {"300 K": 81, "600 K": 52, "900 K": 33}, "undoped_seebeck_coefficient_with_scattering_by_density_of_states_microvolt_per_K": {"300 K": 43, "600 K": 50, "900 K": 48}, "undoped_seebeck_coefficient_by_axis_microvolt_per_K": {"a": {"300 K": -210, "600 K": -203, "900 K": -209}, "c": {"300 K": 284, "600 K": 231, "900 K": 209}}, "undoped_conductivity_over_relaxation_time_1e18_per_ohm_m_s": {"300 K": 0.52, "600 K": 3.1, "900 K": 7.2}, "undoped_conductivity_over_relaxation_time_by_axis_1e18_per_ohm_m_s": {"a": {"300 K": 0.32, "600 K": 1.9, "900 K": 4.6}, "c": {"300 K": 0.92, "600 K": 5.5, "900 K": 13}}, "undoped_carriers_of_each_sign_per_cm3": {"300 K": 8.3e+18, "600 K": 5.6e+19, "900 K": 1.5e+20}, "fermi_level_above_the_conduction_band_bottom_eV": {"300 K": [-0.03, -0.02, 0.05, 0.21], "600 K": [-0.03, -0.03, 0.02, 0.19], "900 K": [-0.04, -0.03, -0.01, 0.16]}, "conductivity_mass_in_electron_masses": {"300 K": [1.1, 1.2, 1.2, 1.4], "600 K": [1.3, 1.3, 1.3, 1.4], "900 K": [1.4, 1.4, 1.4, 1.5]}, "seebeck_mass_in_electron_masses": {"300 K": [1.3, 1.4, 1.6, 2.0], "600 K": [1.8, 1.8, 1.8, 2.1], "900 K": [2.0, 2.0, 2.0, 2.1]}, "highest_power_factor_over_relaxation_time_1e10_W_per_m_K2_s": {"300 K": 8.5, "600 K": 25, "900 K": 37}, "doping_at_that_power_factor_per_cm3": {"300 K": 4e+20, "600 K": 9e+20, "900 K": 1e+21}, "seebeck_coefficient_at_that_power_factor_microvolt_per_K": {"300 K": -95, "600 K": -115, "900 K": -139}, "with_a_coefficient_of_at_least_100_microvolt_per_K": {"highest_power_factor_over_relaxation_time_1e10_W_per_m_K2_s": {"300 K": 8.5}, "doping_at_that_power_factor_per_cm3": {"300 K": 4e+20}, "seebeck_coefficient_at_that_power_factor_microvolt_per_K": {"300 K": -101}}, "gap_of_these_bands_eV": 0.07}, "structure": {"cell": {"a": 5.976, "c": 9.415}, "sites": [["Ba", "2a", 0, 0, 0], ["Ba", "2c", "1/3", "2/3", 0.25], ["Nb", "4f", "1/3", "2/3", 0.6188], ["O", "6g", 0.5, 0, 0], ["O", "6h", 0.8264, 0.6528, 0.25]], "relaxed_in": "r²SCAN", "starting_structure": "a calculated one from the Open Quantum Materials Database"}, "ground_state": {"method": "r²SCAN", "program": "dft", "energy_above_hull_meV_per_atom": 79, "magnetic_order": "none"}, "notes_on_the_results": {"notes": ["The undoped crystal's own electrons and holes change the coefficient by 10 μV/K or more up to 10¹⁹ per cm³ at 300 K, up to 10²⁰ at 600 K and up to 10²¹ at 900 K, and the second set's often at heavier doping and lower temperature too. Those values, of which some even have their sign reversed, hang on the gap, and on giving electrons and holes the same relaxation time. r²SCAN usually makes a gap too narrow. HSE06 gives these bands a gap of 0.84 eV.", "The bands have a gap of 0.07 eV, against a gap of 0.10 eV without spin–orbit coupling. A narrow gap or an overlap can change much with the method, and these results with it.", "Within 0.3 eV of their bottom, the conduction bands have minima at Γ (one valley), at Γ (one valley, 0.07 eV higher) and at A (one valley, shared by 2 bands, 0.24 eV higher). Valleys with a barrier of under 15 meV between them count as one. Where two bands cross, the interpolation can make the crossing look like a valley.", "The sums count the calculated bands' states within 1.2 eV of the band edges, with BoltzTraP2's limit on the Fermi function's argument (fd._FD_XMAX) set to 60. For the second set, our script finds the mean squared velocity at each energy in bins of 0.005 meV, on up to eight randomly shifted k-meshes.", "BoltzTraP2 interpolated the bands from 378 k-points that symmetry leaves distinct, and misses further points near the edges by about 1 meV. The crystal's lattice planes lie up to 9.4 Å apart, so each k-point near a band edge was put on a line of 16 across the zone, at right angles to those planes. As a check, the sums were repeated with lines of half as many, and with a Fourier series that is smoother from one line to the next, and on a coarser mesh of the interpolated bands, each time with other random shifts. That changes the given tables of Seebeck coefficients and conductivities by 3% or less, with a coefficient's size taken as at least 86 μV/K and at most 500.", "The highest power factor is sought among the dopings of 10¹⁷ to 10²¹ per cm³ that give the coefficient the carriers' own sign, and leave the Fermi level within 0.5 eV of the gap. At 900 K it is still rising at one of those limits. At 300 K its coefficient is under 100 μV/K in size, so the carriers' own conduction of heat would leave a poor thermoelectric.", "The remaining notes are on the crystal's structure and ground state.", "The crystal lies 79 meV per atom above another structure of this formula, one from the Materials Project in space group Pm-3m.", "In r²SCAN, a gap as narrow as this crystal's is often half the real one, or less."]}, "run_times": {"this_property": ["r²SCAN+SOC single point with band energies, 3 runs (20 atoms, 75 k-points): from 9 s (bands at 24 k-points) to 44 s (bands at 56 k-points) on 16 vCPUs, summing to 74 s.", "r²SCAN+SOC single point with band energies, 2 runs (20 atoms, 75 k-points): 46 s (bands at 132 k-points) and 4.6 min (bands at 131 k-points) on 16 vCPUs (Intel Xeon).", "BoltzTraP2, band interpolation and Boltzmann transport, 4 runs (20 atoms, 6 bands): from 7 s to 24 s (both of those: 378 irreducible k-points) on 4 vCPUs (AMD EPYC), summing to 50 s.", "BoltzTraP2, band interpolation and search for valleys (20 atoms, 6 bands, 121 irreducible k-points): 2 s on 4 vCPUs (Intel Xeon).", "Together these used 1.8 vCPU-hours."]}}